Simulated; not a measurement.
{"formula": "Rb2DyAcSe4", "space_group": "P2/m", "property": "effective masses", "method": {"name": "r²SCAN+rVV10 without spin–orbit coupling or phonons, as the bare bands' conductivity masses, averaged over each edge's carriers at 300 K", "program": "Our DFT code and BoltzTraP2 26.3.1", "known_error": "We have no test with 4f electrons in the core, and in our tests against HSE06 with spin–orbit coupling, r²SCAN's mean masses were 8% off for the electrons of 12 semiconductors and 13% off for the holes of nine, which were mostly too light."}, "notes": ["A carrier's mass is the harmonic mean over directions.", "The distance to the next band is the least at one k-point, among the states within 0.1 eV of the edge.", "Spin–orbit coupling on its heavy atoms can change the masses markedly.", "Real 4f levels, which are left out, can lie within the gap, and then take the place of a band edge.", "Coordinates of k are in the reciprocal axes of the conventional cell.", "The remaining notes are on the crystal's structure and ground state.", "Dy is calculated as trivalent, with its 4f electrons held in the core, so their moment and levels are left out. Its PAW file is pslibrary's, regenerated with an added f projector that was set by agreement with VASP.", "The gap in r²SCAN+rVV10 is usually too narrow, but the 4f levels that are left out, above all Pr's and Tb's, can really lie inside a wide gap, and make the real one narrower still."], "structure": {"cell": {"a": 7.612, "b": 4.382, "c": 8.302, "beta": 107.65}, "sites": [["Rb", "1a", 0, 0, 0], ["Rb", "1e", 0.5, 0.5, 0], ["Dy", "1f", 0, 0.5, 0.5], ["Ac", "1g", 0.5, 0, 0.5], ["Se", "2m", 0.2164, 0, 0.6994], ["Se", "2n", 0.2452, 0.5, 0.2927]], "relaxed_in": "r²SCAN+rVV10", "starting_structure": "a calculated one from the Alexandria database"}, "values": {"electron_mass_mₑ": 0.57, "electron_masses_by_direction_mₑ": {"along b": 0.49, "along a": 0.53, "normal to the ab plane": 0.76}, "electron_density_of_states_mass_mₑ": 0.85, "effective_density_of_conduction_states_at_300_K_per_cm3": 2e+19, "conduction_bottom_at": "zone-boundary point k = (0.5, 0.5, −0.5)", "distance_to_the_next_conduction_band_eV": 0.07, "hole_mass_mₑ": 0.93, "hole_masses_by_direction_mₑ": {"at 5° from a": 0.56, "along b": 0.9, "at 5° from the normal to the ab plane": 3.2}, "hole_density_of_states_mass_mₑ": 1.2, "effective_density_of_valence_states_at_300_K_per_cm3": 3.5e+19, "valence_top_at": "Γ", "distance_to_the_next_valence_band_eV": 0.0}, "ground_state": {"method": "r²SCAN+rVV10", "program": "our DFT code", "energy_above_hull_meV_per_atom": 24, "magnetic_order_without_4f_moments": "none"}, "run_times": {"this_property": ["Our DFT code, r²SCAN+rVV10 single point with band energies, 6 runs (8 atoms, 36 k-points): from 6 s (bands at 63 k-points) to 15 s (bands at 320 k-points) on 16 vCPUs (AMD EPYC), summing to 67 s.", "BoltzTraP2, band interpolation and Boltzmann transport (8 atoms, 6 bands, 677 irreducible k-points): 29 s on 4 vCPUs (AMD EPYC).", "Together these used 20 vCPU-minutes."]}}